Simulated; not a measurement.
{"formula": "YInGe2", "space_group": "P4/mmm", "property": "optical response and colour of a metal", "method": {"name": "r²SCAN", "program": "dft", "known_error": "In our tests on 21 metals, its reflectance near 633 nm missed the measured one by 4 percentage points in the median, but by 19 to 28 in copper, TiN and AuAl₂, and in an earlier test by 38 in VN."}, "notes": ["The spectrum is that of independent particles, without local fields or spin–orbit coupling. The free electrons' damping isn't calculated, but taken as 0.1 eV. The transitions between bands are smeared by 0.1 eV, and their lifetimes, which would smooth peaks and dips, are left out.", "A reflectance is a flat surface's at normal incidence, and the colour is that of its mirror reflection in daylight. They and ε are means over polarisations. The film is free-standing and has that mean ε, and the sunlight is AM1.5G. The sphere is far smaller than the wavelength, and a value for a range is a mean over photon energy.", "The lowest plasmon is taken as the first energy at which ε₁ rises through zero with an ε₂ under 2, or under 5 if that zero is sharp. The strongest peak of energy loss can lie far higher. Over 8 eV ε₁ often grazes zero, so the plasmon can be many eV wide, and another zero could have counted. Its energy hasn't been tested against measurement."], "structure": {"cell": {"a": 4.572, "c": 4.096}, "sites": [["Y", "1a", 0, 0, 0], ["In", "1c", 0.5, 0.5, 0], ["Ge", "2e", 0, 0.5, 0.5]], "relaxed_in": "r²SCAN", "starting_structure": "a calculated one from the Alexandria database"}, "values": {"unscreened_plasma_energy_of_free_electrons_eV": 7.84, "least_unscreened_plasma_energy_over_polarisations_eV": 7.27, "polarisation_of_plasmon_and_onset": "across c", "lowest_plasmon_eV": 14.48, "interband_onset_eV": null, "reflectance_percent": {"450 nm": 64, "550 nm": 67, "633 nm": 74, "650 nm": 75}, "permittivity_at_633_nm": {"ε1": -17, "ε2": 17}, "interband_ε2": {"0.5 eV": 71, "0.75 eV": 53, "1 eV": 39, "1.25 eV": 38, "1.5 eV": 27, "2 eV": 16, "3 eV": 13, "5 eV": 6.5}, "plasmonic_quality_−ε1/ε2_at_633_nm": 1.0, "colour_CIELAB": {"L*": 86, "a*": 3, "b*": 3, "C*": 4}, "sunlight_absorbed_by_an_opaque_piece_percent": 24, "daylight_through_a_10_nm_film_percent": 23, "width_of_hyperbolic_range_eV": 0.0, "absorption_of_a_small_sphere_in_water_um2_per_um3": {"400 to 700 nm": 13, "700 to 1350 nm": 2.5}, "mean_interband_ε2_from_800_to_2500_nm": 44}, "ground_state": {"method": "r²SCAN", "program": "dft", "energy_above_hull_meV_per_atom": 101, "magnetic_order": "none"}, "notes_on_the_results": {"notes": ["The free electrons' plasma energy is 7.84 eV (8.1 across c and 7.3 along c). The plasmon is given for light polarised across c, where the crystal conducts best. With the transitions between bands, the lowest plasmon lies at 14.48 eV, where that polarisation's ε₁ rises through zero and ε₂, with the free electrons' part, is 0.21.", "For light polarised across c, the ε₂ of the transitions between bands is already over 1 at 0.3 eV, the lowest energy that is looked at, so no onset is given. A clear window, in which it stays under 1 just above the plasmon, is looked for only where the plasmon lies under 5 eV.", "At 633 nm, by axis, ε is −21 + 17i across c and −11 + 18i along c. Depending on the polarisation, it reflects 78% across c and 66% along c, a contrast of 12 points.", "The absorption of a small sphere of it in water has no strong, clear peak between 0.5 and 5 eV, but rises to 78 μm² per μm³ by 5 eV. The sphere's plasmon needs ε₁ near −3.5 and a small ε₂."]}, "run_times": {"this_property": ["r²SCAN single point with independent-particle optics (4 atoms, 686 k-points, 57 bands, k·p interpolation between the k-points): 50 s on 4 vCPUs (Intel Xeon)."]}}